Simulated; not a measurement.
{"formula": "Sr2MgZnBi4", "space_group": "I-4m2", "property": "relaxed structure and formation energy", "method": {"name": "r²SCAN+rVV10", "program": "our DFT code"}, "notes": ["A learned potential took the relaxation's first steps, and DFT finished it. No distortion of lower symmetry was looked for, except any that an order of spins or orbitals brings, so the crystal may be unstable against one.", "The hull is built from a list of measured and predicted phases of these elements, in the same method. Most of those were relaxed by a learned potential and then loosely by DFT, which in a few left the potential's cell as it was.", "Without spin–orbit coupling, which lowers free atoms of Tl, Pb, Bi and Po, the cohesive energy is too high.", "The states at the Fermi level are averaged over about 0.1 eV.", "A label such as Bi1 counts that element's sites, in the structure's order.", "Our list of phases has no other structure of this formula, so none was compared."], "structure": {"cell": {"a": 4.546, "c": 23.491}, "sites": [["Sr", "4e", 0, 0, 0.1133], ["Mg", "2c", 0, 0.5, 0.25], ["Zn", "2d", 0, 0.5, 0.75], ["Bi", "4e", 0, 0, 0.3272], ["Bi", "4f", 0, 0.5, 0.5009]], "relaxed_in": "r²SCAN+rVV10", "before_relaxation": {"source": "a calculated one from the Open Quantum Materials Database", "space_group": "I-4m2", "cell": {"a": 4.602, "c": 23.585}, "sites": [["Sr", "4e", 0, 0, 0.1139], ["Mg", "2c", 0, 0.5, 0.25], ["Zn", "2d", 0, 0.5, 0.75], ["Bi", "4e", 0, 0, 0.3281], ["Bi", "4f", 0, 0.5, 0.5009]]}}, "values": {"formation_energy_eV_per_atom": -0.642, "energy_above_hull_meV_per_atom": 10, "cohesive_energy_eV_per_atom": 2.84, "band_gap_eV": 0.0, "states_at_fermi_level_per_eV_per_atom": 0.18, "unenhanced_sommerfeld_coefficient_mJ_per_K2_per_mol_of_atoms": 0.42, "density_g_per_cm3": 7.53, "volume_Å3_per_atom": 30.34, "magnetic_order": "none", "formation_energy_with_spin_orbit_eV_per_atom": -0.627, "band_gap_with_spin_orbit_eV": 0.0, "states_at_fermi_level_with_spin_orbit_per_eV_per_atom": null, "dimensions_of_bonding": 3, "is_polar": false, "nearest_neighbours_Å": {"Mg–Bi": 2.91, "Zn–Bi": 2.91, "Bi–Bi": 3.21, "Sr–Bi": 3.48}, "neighbours": {"Sr": "8 Bi (2 at 3.48, 4 at 3.51 and 2 at 3.52 Å), 2 Mg at 3.93 Å and 2 Zn at 3.93 Å", "Mg": "4 Bi at 2.91 Å, 4 Zn at 3.21 Å and 4 Sr at 3.93 Å", "Zn": "4 Bi at 2.91 Å, 4 Mg at 3.21 Å and 4 Sr at 3.93 Å", "Bi1": "2 Mg at 2.91 Å, 2 Zn at 2.91 Å and 4 Sr at 3.51 Å", "Bi2": "4 Bi at 3.21 Å and 4 Sr (2 at 3.48 and 2 at 3.52 Å)"}, "lowest_mixture_of_other_formulas": [{"formula": "SrBi2", "space_group": "P2_1/m", "share_of_atoms": 0.533, "formation_energy_eV_per_atom": -0.726, "structure_is_by_analogy": true}, {"formula": "SrMg2Bi2", "space_group": "P-3m1", "share_of_atoms": 0.312, "formation_energy_eV_per_atom": -0.753, "structure_is_from": "the Materials Project"}, {"formula": "Sr4Zn51", "space_group": "R-3", "share_of_atoms": 0.135, "formation_energy_eV_per_atom": -0.218, "structure_is_from": "the Materials Project"}, {"formula": "Bi", "share_of_atoms": 0.02}], "energy_above_that_mixture_meV_per_atom": 10}, "notes_on_the_results": {"notes": ["The values with spin–orbit coupling rest on a further run, with no atom moved. All the others leave it out. In our tests on six compounds, our DFT code and VASP differed by 0.01 eV per atom on average in the coupling's effect on the formation energy. Its states at the Fermi level have no value with spin–orbit coupling, since the further runs, on their own k-points, don't agree well enough with the ground state.", "The formation energy is relative to fcc Sr (ferromagnetic in r²SCAN+rVV10, unlike the real metal; the moments lower that metal by about 8 meV per Sr atom), hcp Mg, hcp Zn and rhombohedral Bi.", "No moments survive from a start with parallel spins.", "It has no gap, as the valence and conduction bands overlap, by at least 0.24 eV.", "With spin–orbit coupling any gap is at most 0.05 eV."], "on_the_method": {"known_error": "On compounds with a large volume per atom in our tests, it missed measured formation enthalpies by 0.06 eV per atom and volumes by 1.7% on average. Its competing phases and elements may have used any of our builds. Put on one zero, their energies agreed within 0.13 meV per atom in nine of ten, but about one magnetic run in fifty ended in another state."}}, "run_times": {"relaxation_and_ground_state": ["The learned potential PET-MAD, first guess at the structure, which DFT may not use (8 atoms): 14 s on 4 vCPUs (AMD EPYC).", "Our DFT code, r²SCAN+rVV10 single point, 4 runs (8 atoms): from 11 s (128 k-points, light settings) to 34 s (512 k-points) on 4 vCPUs (AMD EPYC), summing to 76 s.", "Our DFT code, r²SCAN+rVV10 relaxation (8 atoms, 144 k-points, 5 steps): 12 s on 16 vCPUs (AMD EPYC).", "Our DFT code, r²SCAN+rVV10 single point with band energies, 3 runs (8 atoms, 243 k-points): from 7 s (bands at 49 k-points) to 23 s (bands at 315 k-points) on 16 vCPUs (AMD EPYC), summing to 41 s.", "Our DFT code, r²SCAN+rVV10 single point with band energies (8 atoms, 243 k-points, bands at 15 k-points): 20 s on 4 vCPUs (AMD EPYC).", "Our DFT code, r²SCAN+rVV10 single point with density of states (8 atoms, 147 k-points, 1,176-point k-mesh for the density of states): 17 s on 16 vCPUs (AMD EPYC).", "Our DFT code, r²SCAN+rVV10+SOC single point with density of states (8 atoms, 147 k-points, 1,176-point k-mesh for the density of states): 87 s on 16 vCPUs (AMD EPYC).", "Our DFT code, r²SCAN+rVV10+SOC single point with band energies (8 atoms, 147 k-points, bands at 12 k-points): 17 s on 16 vCPUs (AMD EPYC).", "Together these used 54 vCPU-minutes."]}}